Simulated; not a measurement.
{"formula": "Ag3Ga", "space_group": "P-6m2", "property": "electric field gradients and quadrupole couplings", "method": {"name": "r²SCAN", "program": "dft", "known_error": "In our tests on 74 crystals, 83 quadrupole couplings of various elements lay typically 10% from the measured ones, and within 25% four times in five, though small ones can be far off."}, "notes": ["The gradients are for atoms at rest. Vzz is the tensor's principal value of largest size. A coupling is the size of eQVzz/h, for the isotope's tabulated quadrupole moment Q (Stone, IAEA, INDC(NDS)-0833, 2021). A site's number counts its element's sites in the structure's order."], "caution": "Some of these results are doubtful; see the notes after them.", "structure": {"cell": {"a": 2.93, "c": 9.162}, "sites": [["Ag", "1a", 0, 0, 0], ["Ag", "2h", "1/3", "2/3", 0.2579], ["Ga", "1b", 0, 0, 0.5]], "relaxed_in": "r²SCAN", "starting_structure": "a calculated one from the Materials Project"}, "values": {"sites": {"Ag1": {"Vzz_1e21_V_per_m2": -2.08, "asymmetry": 0.0}, "Ag2": {"Vzz_1e21_V_per_m2": 0.94, "asymmetry": 0.0}, "Ga": {"Vzz_1e21_V_per_m2": -4.56, "asymmetry": 0.0, "Vzz_axis": "along c", "isotope": "69Ga", "quadrupole_coupling_size_MHz": 18.8, "highest_NQR_line_MHz": 9.42}}}, "ground_state": {"method": "r²SCAN", "program": "dft", "energy_above_hull_meV_per_atom": 23, "magnetic_order": "none"}, "notes_on_the_results": {"notes": ["By Löwdin's projections, Ga's p orbital along the axis of Vzz holds 0.96 electrons, and the two across it 0.68 each on average. These counts move charge from anions to cations, so they compare only between sites with like neighbours, and to about 0.03 electron. In our tests such counts followed large changes of a gradient, but not always those of about 10%.", "At Ag1 and Ag2, a coarser mesh of k-points may change the gradient by up to a quarter, or by 0.04 × 10²¹ V/m² where it is small.", "The remaining notes are on the crystal's structure and ground state.", "Another structure of this formula, one built by analogy with a form of Ag₃Al, in space group R3, lies 23 meV per atom below the crystal."]}, "run_times": {"this_property": ["r²SCAN single point with electric field gradients (4 atoms, 18,772 k-points): 31 s on 16 vCPUs (Intel Xeon).", "r²SCAN single point with electric field gradients (4 atoms, 7,056 k-points): 44 s on 4 vCPUs (Intel Xeon).", "r²SCAN single point (4 atoms, 4,232 k-points): 41 s on 4 vCPUs (Intel Xeon).", "Together these used 14 vCPU-minutes."]}}